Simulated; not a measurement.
{"step": "TiI4* → TiI3* + I*", "covered_by": "H*, 24 in the cell, or 17.6 a nm²", "face": "C54-TiSi₂(111)", "about": "Part of a network of reactions for the thermal atomic layer deposition of TiSi2 on itself. The slab was cut from the crystal at rev-vdW-DF2's lattice (a = 4.805, b = 8.267, c = 8.541 Å), and is 6.9 Å thick, with its lowest 42% of atoms held and Si outermost. In rev-vdW-DF2 it had the lowest surface energy of 26 endings of 9 low-index faces that aren't polar, each in its smallest cell, at chemical potentials midway between those of the film's equilibria with its two neighbouring solids. In rev-vdW-DF2's tests of this slab with Cl, CO and an adatom, a finer k-mesh than the energies' moved an energy of adsorption by up to 0.01 eV (1.1%), a wider cell (where the site was the same) by 0.006 eV (0.5%), and more held layers by 0.04 eV (3.5%), where the percentages are of those energies' mean size. The film is taken to be this form of the crystal, though it may grow in another, or be amorphous.", "method": "Plane-wave PAW DFT in our DFT code. rev-vdW-DF2 made the structures and vibrations, from starts that learned potentials proposed, and r²SCAN+rVV10, optB88-vdW and RPBE are single points on those structures. optB88-vdW is close kin to rev-vdW-DF2, so their agreement shows little. RPBE has no dispersion, so it binds large fragments too weakly, to the slab and to each other. A star marks what is adsorbed. Energies are electronic, with no zero-point energy unless they say so. PET-MAD ran with D3 dispersion. The slab is Ti24Si48, with its lowest 30 atoms held, in a cell of 1.36 nm² by 27.5 Å, with a dipole correction. Its k-mesh is 2×2 shifted for structures and 3×3 for energies, which are extrapolated from a Gaussian smearing of 0.2 eV. Each energy had a search for lower electronic states. rev-vdW-DF2's also tested for a magnet, and the other methods have spin only where it found one. In a bond or a structure the slab's atoms are marked (s) and the layer's (l), and z is from the slab's highest atom under the layer alone. Atoms count as bonded within 1.22 times the sum of their covalent radii plus 0.1 Å, and hollows of different stacking aren't told apart. Wavenumbers are with the slab held still, so by the reduced mass the stretch of a bond to one of its atoms is too low, by up to about half where that atom is much the lighter. The layer is held still too, so the stretch of a heavy atom's bond to one of its light atoms can be several times too low. The layer's copies are spectators, and whatever the equation names is added to them. Every structure has that same count, which stay whole on the slab but are arranged anew, and its energy is taken against the layer alone, as its own search arranged it, which needn't be the lowest way. What is added can squeeze the spectators into the rest of a small cell, which can cost more than on a wide face at this coverage. Only a metal atom that is added, bare or in a complex, may bond to spectators, and not if one of its ligands is their like. Any other bond to one counts as another species, and so as another step. Whether such a layer would form, or last at a process's temperature, isn't tested here. Each reactant and product is at its lowest found, in a cell of its own with the whole layer. But TiI4* was sought by landing the free molecule, so a lower form may lie behind a barrier. A path may pass through such a form, and the values still count from the given one.", "the_layer_alone_in_rev-vdW-DF2": {"copies_by_their_bonds": {"H to 1 Si and 1 Ti": 13, "H to 1 Si": 8, "H to 2 Ti": 2, "H to 1 Si and 2 Ti": 1}, "it_rebuilds_the_face": "It moves atoms of the slab by up to about 1.5 Å."}, "search": "The learned potential PET-MAD began 18 scans and 40 guesses with the bonds half made, tried tops in 80 further arrangements of the spectators, and refined the lowest. DFT tried 3 of its lowest paths, and a lower one may exist. Moves between sites, of the spectators too, are taken to be faster than the step.", "known_errors": ["Against 15 barriers of small molecules on Ru, Rh, Ir and NiAl, derived from measurements (three are those of functionals that match molecular beams, one of them RPBE), the mean absolute error was 0.41 eV (46% of the mean size) in rev-vdW-DF2, 0.50 (55%) in r²SCAN+rVV10, 0.35 (39%) in optB88-vdW and 0.16 (18%) in RPBE. On average rev-vdW-DF2 put the 7 from the gas 0.56 eV (77%) too low, the 5 splittings on the surface 0.29 eV (31%) too low and the 3 recombinations 0.28 eV (22%) too high. In rev-vdW-DF2, 29 differences between them of over 0.2 eV (0.87 on average) were 58% off, and 86% had the right sign. So rev-vdW-DF2 missed our pass mark (0.2 eV and 25%, with differences under 50% off and 85% right in sign). RPBE met it. Trends between faces are barely tested. No measured case had a halogen, a precursor or a large ligand, or was on Mo or a silicide.", "In all 26 whole reactions that were checked against tabulated enthalpies (of metal halides, carbonyls and RuO₄), all four methods put the way from the gaseous precursor to the film too far uphill, by a mean 1.6 to 1.9 eV a molecule (47% to 57% of the mean size). Their spread doesn't show this error, and how it's shared among the steps is unknown.", "That check is of clean faces. Among spectators only two values were checked, water's binding among O on Ru and CO's barrier to burning among O on Rh (with 0.44 of a layer, against the measured 0.5), and the mean absolute error was 0.18 eV (20% of the mean size) in rev-vdW-DF2, 0.33 (37%) in r²SCAN+rVV10, 0.18 (21%) in optB88-vdW and 0.27 (30%) in RPBE. These are too few for a pass.", "A lower arrangement may exist. A fragment that is no step's reactant has seldom had such a start.", "Of 161 random states and tops on covered faces, a search twice as long from another seed found one lower by over 0.1 eV for 29 (18%), by 1.12 eV at most, and only a higher one for 25. It found one for 1 of the 2 that had none.", "In 14 random cases with no spin in the narrower cells, VASP's r²SCAN+rVV10 gave the saddles' heights over their two ends within 0.008 eV of this program's on average (1.0% of their mean size), and 0.04 eV at worst."], "outcome": "The top is a saddle that was converged on DFT's forces, with a negative curvature along its mode. DFT relaxations from its two sides gave the structures before and after it. Those could stop at 0.05 eV/Å, so either may be a shelf and no true minimum.", "top_above_the_reactants_eV": {"covered": {"r²SCAN+rVV10": 0.8, "optB88-vdW": 0.84, "RPBE": 1.23}, "clean": {"rev-vdW-DF2": 0.03, "r²SCAN+rVV10": 0.07, "optB88-vdW": 0.02, "RPBE": 0.08}}, "top_above_the_free_molecule_eV": {"covered": {"r²SCAN+rVV10": 0.18, "optB88-vdW": 0.08, "RPBE": 1.77, "signs": "agree"}, "clean": {"rev-vdW-DF2": -1.47, "r²SCAN+rVV10": -1.37, "optB88-vdW": -1.42, "RPBE": 0.22}}, "rise_of_the_top_from_the_clean_face_eV": {"r²SCAN+rVV10": 1.54, "optB88-vdW": 1.49, "RPBE": 1.54, "signs": "agree"}, "rates": {"about": "By transition-state theory, at kT/h over the highest in free energy of the top and the two sides, with no tunnelling, diffusion or count of equivalent paths. Where two fragments meet, a constant is per site, and is to be multiplied by both coverages. The adsorbate's atoms vibrate harmonically on a rigid slab, with imaginary modes and those under 50 cm⁻¹ raised to that, which understates the entropy of what is loosely bound. They leave out the layer's own vibrations and the entropy of its arrangements. The products apart have no energy here, so no rise to them is counted.", "°C": [200, 300, 400], "forward": {"rev-vdW-DF2_zero_point_change_to_the_top_eV": -0.01, "rev-vdW-DF2_prefactor_over_the_top_at_300_°C_per_s": "9.9e+11", "log10_rate_constant_per_s": {"rev-vdW-DF2": [4.3, 5.6, 6.6], "r²SCAN+rVV10": [3.5, 5.0, 6.0], "optB88-vdW": [3.1, 4.7, 5.8], "RPBE": [-1.0, 1.2, 2.8], "range": [5.3, 4.4, 3.8], "range_without_RPBE": [1.2, 0.9, 0.8]}}, "from_the_gas": {"about": "Of an ideal gas that is trapped at every collision, and then either leaves or takes this step, on 15 sites a nm². It assumes a free way to where the path begins, which may be a ready hole in the layer, so the real chance may be orders of magnitude lower.", "collisions_per_site_and_s_at_10_Pa": [3400.0, 3100.0, 2900.0], "log10_chance_per_collision_if_the_way_in_is_free": {"rev-vdW-DF2": [-7.2, -6.8, -6.5], "r²SCAN+rVV10": [-7.8, -7.3, -6.9], "optB88-vdW": [-6.8, -6.4, -6.1], "RPBE": [-24.8, -21.3, -18.8], "range": [18.0, 14.9, 12.7], "range_without_RPBE": [1.0, 0.9, 0.8]}}}, "in_rev-vdW-DF2": {"apart": {"TiI4*": "it lies clear of the slab"}, "along_the_path": {"before": {"eV_against_the_top_on_the_structures_mesh": -0.71, "parting_Ti1–I4_Å": 2.59, "bonded": "it lies clear of the slab"}, "top": {"eV_against_the_top_on_the_structures_mesh": 0.0, "parting_Ti1–I4_Å": 3.27, "bonded": "Ti to 1 Si; I to 1 Si; Ti to a spectator's H (×2)"}, "after": {"eV_against_the_top_on_the_structures_mesh": -0.48, "parting_Ti1–I4_Å": 4.99, "bonded": "Ti to 1 Si and 1 Ti; I to 1 Si; Ti to a spectator's H (×3)"}}, "at_the_top": {"bonds_to_the_slab_Å": {"Ti1–Si(s)": [2.61], "I4–Si(s)": [2.72]}, "own_bonds_Å": {"Ti1–I2": 2.63, "Ti1–I3": 2.59, "Ti1–I4": 3.27, "Ti1–I5": 2.62}, "bader_charge_e": -0.06, "bader_charges_e": {"Ti1": 1.53, "I2": -0.4, "I3": -0.4, "I4": -0.36, "I5": -0.43}, "work_function_eV": {"the_layer_alone": 4.63, "with_it": 5.19}, "wavenumbers_cm-1": "16 21 31 35 46 55 56 66 71 79 96 119 225 272 295", "to_the_nearest_spectators_Å": ["Ti1–H(l) 1.88", "Ti1–H(l) 2.09", "I5–H(l) 2.87"], "structure_Å": "Ti1 0.00 0.00 2.27; I2 2.57 -0.15 2.83; I3 -0.79 -2.00 3.71; I4 -3.22 0.14 1.70; I5 -0.38 2.41 3.21; Si(s) -0.36 -0.69 -0.22; Si(s) -3.12 0.42 -1.01; H(l) 0.69 -1.08 0.90; H(l) -0.26 0.87 0.39; H(l) -2.42 2.91 1.25"}}, "notes": ["TiI4* is bound differently on the clean face (Ti to 2 Si; I to 1 Si and 1 Ti (×2); I to 1 Si), so the two faces' values are of unlike states.", "On the clean face, the saddle's mode hardly changes the reacting Ti–I distance, so it's mainly another motion, such as a turn, a slide or an approach to the slab.", "In RPBE the reactant lies above the free molecule at this structure, so barriers and rates from that state mean little there."], "doubts": ["Some of these results are doubtful; see the notes after them."], "notes_on_the_results": {"doubts": ["TiI4*, with the layer, moves an atom of the slab by about 1.47 Å, so it doesn't simply lie on the face as that was cut.", "On PET-MAD 18 of 112 starts of TiI4* broke up, so it may split where it reaches the slab, as most of those starts put it in a ready hole in the layer. Its state is only the lowest that stayed whole.", "In rev-vdW-DF2 2 of 5 starts of TiI4* on the clean face didn't stay as they were. The lowest of those became TiI3* + I*, 0.71 eV below the given state, which may be short-lived.", "On a rigid slab the saddle has no imaginary mode, so its lowest one is left out of the rates.", "The top, with the layer, moves an atom of the slab by about 1.4 Å, so it doesn't simply lie on the face as that was cut."]}, "run_times": ["a search for a fragment's layers with the learned potential PET-MAD (104 atoms): 2,263 s on 16 vCPUs (AMD EPYC).", "anneals by molecular dynamics, and relaxations with a learned potential, and not DFT (96 atoms): 98 s on one shared H100.", "relaxations with a learned potential, and not DFT (96 atoms): 1 s on one shared H100.", "rev-vdW-DF2 relaxation of a slab in our DFT code, 5 runs (96 atoms): 48 to 85 s each on 16 vCPUs (AMD EPYC).", "rev-vdW-DF2 single point on a slab in our DFT code, with a search for lower electronic states, 6 runs (96 to 101 atoms): 19 to 560 s each on 16 vCPUs (AMD EPYC, Intel Xeon).", "a search for a fragment's poses with the learned potential PET-MAD (77 atoms): 637 s on 16 vCPUs (AMD EPYC).", "a search for a step's saddles with the learned potential PET-MAD, 2 runs (77 to 101 atoms): 892 to 2,466 s each on 16 vCPUs (AMD EPYC, Intel Xeon).", "a search for a fragment's poses among spectators with the learned potential PET-MAD (101 atoms): 1,660 s on 16 vCPUs (AMD EPYC).", "rev-vdW-DF2 search for a saddle and its ends in our DFT code, with the learned potential PET-MAD choosing the steps (101 atoms): 1,741 s on 16 vCPUs (AMD EPYC).", "r²SCAN+rVV10 single point on a slab in our DFT code, with a search for lower electronic states, 3 runs (96 to 101 atoms): 161 to 316 s each on 16 vCPUs (AMD EPYC, Intel Xeon).", "optB88-vdW single point on a slab in our DFT code, with a search for lower electronic states, 3 runs (96 to 101 atoms): 37 to 74 s each on 16 vCPUs (AMD EPYC, Intel Xeon).", "RPBE single point on a slab in our DFT code, with a search for lower electronic states, 3 runs (96 to 101 atoms): 27 to 100 s each on 16 vCPUs (AMD EPYC, Intel Xeon).", "rev-vdW-DF2 force constants of an adsorbate by finite differences in our DFT code (101 atoms): 395 s on 16 vCPUs (AMD EPYC)."]}